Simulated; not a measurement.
{"formula": "NaBiO3", "space_group": "R-3", "property": "relaxed structure and ground state", "method": {"name": "r²SCAN", "program": "VASP 6.6.1", "in_general": "The crystal is relaxed with density functional theory in VASP, a plane-wave PAW code, using r²SCAN, a meta-GGA functional, with spin. DFT starts from a learned potential's guess (PET-MAD or PET-OMat) where that lies near the starting structure, and from the starting structure too where the guess goes far. A few collinear magnetic orders are tried wherever a moment survives, and the relaxation keeps the starting symmetry unless such an order lowers it. All this is at 0 K, for perfectly ordered crystals, without zero-point energy, spin–orbit coupling, a Hubbard U or long-range dispersion forces. VASP gives the energies, forces and stresses, and our own optimiser moves the atoms and the cell, with the stress corrected for the finite cutoff."}, "values": {"volume_Å3_per_atom": 14.29, "density_g_per_cm3": 6.51, "formation_energy_eV_per_atom": -1.279, "cohesive_energy_eV_per_atom": 3.63, "band_gap_eV": 1.71, "least_direct_gap_eV": 1.85, "magnetic_order": "none"}, "structure": {"cell": {"a": 5.587, "c": 15.856}, "sites": [["Na", "6c", 0, 0, 0.139], ["Bi", "6c", 0, 0, 0.3435], ["O", "18f", 0.0172, 0.3866, 0.9252]], "relaxed_in": "r²SCAN", "starting_structure": "a measured one from the Crystallography Open Database", "before_relaxation": {"space_group": "R-3", "cell": {"a": 5.567, "c": 15.989}, "sites": [["Na", "6c", 0, 0, 0.1446], ["Bi", "6c", 0, 0, 0.3428], ["O", "18f", 0.0174, 0.3888, 0.9256]]}}, "measured": ["Measured at an unlisted temperature: a = 5.567 Å and c = 15.989 Å (Kumada et al., Materials Research Bulletin 35, 2397, 2000; COD 1526788). The relaxed volume is 0.1% smaller. In the measured cell, the relaxed fractional coordinates put every atom within 0.09 Å of its measured place."], "notes_on_the_results": {"notes": ["Relaxed NaBiO₃: space group R-3, 10 atoms in the primitive cell, 14.29 Å³ per atom, 6.51 g/cm³", "Neighbours: Na has 6 O (3 at 2.35 and 3 at 2.53 Å) [NaO₆ octahedron, angles 70 to 103°]. Bi has 6 O (3 at 2.10 and 3 at 2.15 Å) [BiO₆ octahedron, angles 80 to 98°]. O has 2 Bi at 2.10 and 2.15 Å and 2 Na at 2.35 and 2.53 Å. The shortest Bi–Bi distance is 3.24 Å, Na–Bi 3.24 Å and Na–Na 3.34 Å.", "Formation energy: −1.279 eV per atom, from bcc Na (space group Im-3m), rhombohedral Bi (space group R-3m) and O₂ molecules.", "Magnetism: no moments survive from a start with parallel spins.", "Band gap (r²SCAN): 1.71 eV, indirect, from a point near k = (0.53, −0.39, 0.33) to Γ. The least direct gap is 1.85 eV, at Γ. Here k is in the reciprocal axes of the conventional cell."]}, "run_times": {"this_calculation": ["VASP, r²SCAN single point, 2 runs (10 atoms): 3.0 min (50 k-points, spin-polarised, light settings) and 4.1 min (162 k-points) on 4 vCPUs (AMD EPYC).", "The learned potential PET-OMat, finite-difference Hessian to precondition DFT's relaxation (10 atoms): 8 s on 4 vCPUs (Intel Xeon).", "VASP, r²SCAN relaxation (10 atoms, 50 k-points, 3 steps): 2.4 min on 16 vCPUs (Intel Xeon).", "VASP, r²SCAN single point with band energies (10 atoms, 4×4×4 k-mesh, bands at 130 k-points): 5.2 min on 16 vCPUs (AMD EPYC).", "Together these used 2.5 vCPU-hours."]}}